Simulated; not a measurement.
{"formula": "Lu3Ni7B2", "space_group": "P6_3/mmc", "property": "orbital make-up of the electronic states", "method": {"name": "r²SCAN, with Löwdin's projections of the states", "program": "our DFT code", "known_error": "In our tests on 61 crystals, our DFT code and VASP agreed within 0.05 eV on a centre and 1 point on a share nine times in ten, but another choice of orbitals often changes a share by 10 to 60% of itself, and typically moves a centre by 0.1 eV, or by 0.3 for an early metal's d and 0.7 for a metal's p."}, "notes": ["Our DFT code projects the states on free atoms' orbitals, made orthogonal by Löwdin's method, and our own script averages over energy, so counts and shares are approximate.", "A shell's centre is the mean energy of the middle 80% of its filled states, over all its element's atoms, and its marks are the means around their 10% and 90% points. Its count includes its share of the bonds, so a formally empty shell has one too.", "Energies are from the Fermi level, and states are counted down to −12 eV, or −17 for Lu 5d and B 2p. A shell may have gaps between its marks, so its centre is a mean and needn't be a level. Weight in a distant band can pull a mark far out, and the centre too.", "Densities of states are of both spins, and are converged to about 5%, except beside narrow peaks and in dips. Those at the Fermi level are averaged over about 0.1 eV, so beside a steep edge they take in its tail.", "The rest of the states lies in shells that aren't named, such as most elements' outer s, or in no orbital, as between the atoms. Most metals' empty p shells aren't projected on, so their neighbours' counts and shares take in part of that weight.", "The d shell of Lu is wide enough to take in part of the neighbours' states, so its weight in the filled states and at the Fermi level can be too high.", "r²SCAN puts Lu's filled 4f levels too high, so their centre is too shallow.", "These states are calculated without spin–orbit coupling, which would split Lu 4f."], "values": {"filled_shells": {"Lu 5d": {"electrons_per_atom": 2.3, "centre_eV": -2.94, "lower_mark_eV": -6.2, "upper_mark_eV": -0.7}, "Lu 4f": {"electrons_per_atom": 14.0, "centre_eV": -4.78, "lower_mark_eV": -4.9, "upper_mark_eV": -4.7}, "Ni 3d": {"electrons_per_atom": 8.8, "centre_eV": -2.44, "lower_mark_eV": -4.2, "upper_mark_eV": -1.1}, "B 2p": {"electrons_per_atom": 2.7, "centre_eV": -4.56, "lower_mark_eV": -6.9, "upper_mark_eV": -1.3}}, "states_at_the_fermi_level_per_eV_per_atom": 0.45, "mean_states_per_eV_per_atom_in_ranges_from_the_fermi_level": {"−1.5 to 0 eV": 0.75, "−0.3 to 0 eV": 0.34, "0 to 0.3 eV": 0.5, "0 to 1.5 eV": 0.6}, "shares_at_the_fermi_level_percent": {"Ni 3d": 52, "Lu 5d": 22, "B 2p": 11, "the rest": 16}, "states_at_the_fermi_level_per_eV_per_atom_of_its_element": {"Lu 5d": 0.39, "Lu 4f": 0.003, "Ni 3d": 0.4, "B 2p": 0.29}}, "structure": {"cell": {"a": 4.972, "c": 14.088}, "sites": [["Lu", "2c", "1/3", "2/3", 0.25], ["Lu", "4f", "1/3", "2/3", 0.0328], ["Ni", "2a", 0, 0, 0], ["Ni", "12k", 0.1657, 0.3314, 0.6478], ["B", "2b", 0, 0, 0.25], ["B", "2d", "1/3", "2/3", 0.75]], "relaxed_in": "r²SCAN", "starting_structure": "a calculated one from the Materials Project"}, "ground_state": {"method": "r²SCAN", "program": "our DFT code", "energy_above_hull_meV_per_atom": 0, "magnetic_order": "none"}, "notes_on_the_results": {"notes": ["Within 1.5 eV of the Fermi level the density of states, per eV and atom and averaged over about 0.1 eV, is highest (2.11) at the lower end of that range. Within 1.5 eV of the Fermi level it is lowest (0.31) at −0.25 eV."]}, "run_times": {"this_property": ["Our DFT code, r²SCAN single point with density of states (24 atoms, 192 k-points, 1,125-point k-mesh for the density of states): 41 s on 16 vCPUs (AMD EPYC)."]}}